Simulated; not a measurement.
{"formula": "RbNa2CuO2", "space_group": "I4mm", "property": "spin–orbit splittings at the band edges", "method": {"name": "r²SCAN with spin–orbit coupling", "program": "dft", "known_error": "In our tests on 11 semiconductors with no atom heavier than tellurium, r²SCAN's split-off energies were typically 5% under the measured ones (in Carrier and Wei, arXiv:cond-mat/0403409), while its gaps are usually too narrow, and its spin splittings have had only one test against measurement (Sakano et al., arXiv:1205.3005)."}, "notes": ["The bands, and so the gap, were made self-consistent with spin–orbit coupling, with no atom moved.", "Coordinates of k are in the reciprocal axes of the conventional cell.", "The remaining notes are on the crystal's structure and ground state.", "r²SCAN puts Cu's and Ag's filled d levels too high, so such a compound's gap is typically 0.8 to 1.5 eV too narrow, and can close."], "structure": {"cell": {"a": 4.454, "c": 10.416}, "sites": [["Rb", "2a", 0, 0, 0], ["Na", "4b", 0, 0.5, 0.2183], ["Cu", "2a", 0, 0, 0.4489], ["O", "2a", 0, 0, 0.2776], ["O", "2a", 0, 0, 0.6213]], "relaxed_in": "r²SCAN", "starting_structure": "a calculated one, made by putting other elements into a structure from the Materials Project or the Crystallography Open Database and relaxing it with the learned potential PET-OMat"}, "values": {"r²SCAN_gap_without_the_coupling_eV": 2.04, "r²SCAN_gap_with_the_coupling_eV": 2.0, "valence_top_at": "zone-boundary point k = (0, 0, 1)", "conduction_bottom_at": "Γ", "valence_spin_splitting_meV": 0, "valence_spin_splitting_coefficient_α_eV_Å": "under 0.05", "conduction_spin_splitting_meV": 0, "conduction_spin_splitting_coefficient_α_eV_Å": "under 0.05"}, "ground_state": {"method": "r²SCAN", "program": "dft", "energy_above_hull_meV_per_atom": 0, "magnetic_order": "none"}, "notes_on_the_results": {"notes": ["Without the coupling, neither edge is a threefold level that lies clear of the other bands, so no split-off energy is given.", "Spins at the valence edge: the band's two branches lie within 1 meV of each other. Near the zone-boundary point k = (0, 0, 1) they have no splitting that is linear in k, or one with a coefficient under 0.05 eV Å.", "Spins at the conduction edge: the band's two branches lie within 1 meV of each other. Near Γ they have no splitting that is linear in k, or one with a coefficient under 0.05 eV Å."]}, "run_times": {"this_property": ["r²SCAN+SOC single point with band energies (6 atoms, 75 k-points, with a search for the band edges over many further k-points): 14 s on 16 vCPUs (Intel Xeon)."]}}